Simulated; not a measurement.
{"series": "A molecule breaks one of a surface atom's bonds (the etchant: HCl; the proton's relay: none; the surface: Si(100)-(2×1), with one Cl on each dimer atom; the site: 1; the atom's end groups at first: Cl; the reacting element: Sn; the kind of bond: one to the solid; the earlier steps' gas: Cl₂)", "what_changes": "the number of earlier steps on that atom, and where an atom has unlike bonds the one that breaks", "about": "These values are gathered from the members' own records, and the series may have further members that aren't given here. A pair of members is compared in the methods that have both. The methods disagree on it if two put it in opposite orders, each by more than any stated margin, and it's otherwise too close to tell if one is within that margin. Signs are counted likewise. A percentage is null where the mean size is within the margin. Agreement between methods doesn't show that they're right.", "quantities": [{"quantity": "the barrier from the lowest earlier minimum on the surface to the saddle, in eV", "methods_and_checks": [{"for": ["0, (*Si)₂(*SiCl)SnCl, bond to *Si (a back bond)", "0, (*Si)₂(*SiCl)SnCl, bond to *SiCl (a dimer bond)"], "about": "Plane-wave PAW DFT on slabs in VASP 6.6.1, with no zero-point terms. A learned potential proposed the structures, r²SCAN+rVV10 converged them, and any other method is a single point on those. Where 17 saddles from the same search were set against experiments, mostly for small molecules on silicon and metals, r²SCAN+rVV10's energy from the gas was off by 0.38 eV on average (70% of their mean size), and too low in 16. Against seven measured activation energies of eliminations from silanes, halodisilanes and germanes in the gas, r²SCAN+rVV10 with zero-point terms was off by 0.18 eV on average (8%), and missed our mark on the changes between like reactions (0.28 eV off, or about 100% of their mean size). On those molecules ωB97M-V (7%) and CCSD(T) (5%) met our marks. The highest step of one atom's removal didn't predict the measured activation energies of eight whole etches of Si and SiO₂, and missed our mark. Three of those, all by halogens or their atoms, had a stage for which no path to a stable product was found, and the other five were off by 0.8 eV on average (about 80%). These checks, and any counts of repeated searches, are from calculations in our DFT code, another code. The quickest 26 of 28 steps that were searched afresh in both codes had the same sort of outcome, though in one a search found only a part of the path. Their r²SCAN+rVV10 barriers and other energies differed by a mean 0.018 eV (under 2%), and by at most 0.05 eV but for two reaction energies (0.13 and 0.28 eV), whose searches probably found different products. The other 2 weren't compared. RPBE has no dispersion term, so can put a state that dispersion binds, as it does a large adsorbed molecule, far too high. The methods' agreement is therefore also counted without it. A value “on a cluster” is a hybrid's on the slab, corrected to the named method on a cluster that is cut from it, and so isn't independent of that hybrid's."}, {"for": ["1, (*Si)₂SnCl₂, bond to *Si (a back bond)"], "about": "Plane-wave PAW DFT on slabs in VASP 6.6.1, with no zero-point terms. A learned potential proposed the structures, r²SCAN+rVV10 converged them, and any other method is a single point on those. Where 17 saddles from the same search were set against experiments, mostly for small molecules on silicon and metals, r²SCAN+rVV10's energy from the gas was off by 0.38 eV on average (70% of their mean size), and too low in 16. Against seven measured activation energies of eliminations from silanes, halodisilanes and germanes in the gas, r²SCAN+rVV10 with zero-point terms was off by 0.18 eV on average (8%), and missed our mark on the changes between like reactions (0.28 eV off, or about 100% of their mean size). On those molecules ωB97M-V (7%) and CCSD(T) (5%) met our marks. The highest step of one atom's removal didn't predict the measured activation energies of eight whole etches of Si and SiO₂, and missed our mark. Three of those, all by halogens or their atoms, had a stage for which no path to a stable product was found, and the other five were off by 0.8 eV on average (about 80%). These checks, and any counts of repeated searches, are from calculations in our DFT code, another code. The quickest 26 of 28 steps that were searched afresh in both codes had the same sort of outcome, though in one a search found only a part of the path. Their r²SCAN+rVV10 barriers and other energies differed by a mean 0.018 eV (under 2%), and by at most 0.05 eV but for two reaction energies (0.13 and 0.28 eV), whose searches probably found different products. The other 2 weren't compared. RPBE has no dispersion term, so can put a state that dispersion binds, as it does a large adsorbed molecule, far too high. The methods' agreement is therefore also counted without it."}]}, {"quantity": "the largest rise on the whole way from the reactants to the products, any desorption included, in eV", "methods_and_checks": [{"for": ["0, (*Si)₂(*SiCl)SnCl, bond to *Si (a back bond)", "0, (*Si)₂(*SiCl)SnCl, bond to *SiCl (a dimer bond)"], "about": "Plane-wave PAW DFT on slabs in VASP 6.6.1, with no zero-point terms. A learned potential proposed the structures, r²SCAN+rVV10 converged them, and any other method is a single point on those. Where 17 saddles from the same search were set against experiments, mostly for small molecules on silicon and metals, r²SCAN+rVV10's energy from the gas was off by 0.38 eV on average (70% of their mean size), and too low in 16. Against seven measured activation energies of eliminations from silanes, halodisilanes and germanes in the gas, r²SCAN+rVV10 with zero-point terms was off by 0.18 eV on average (8%), and missed our mark on the changes between like reactions (0.28 eV off, or about 100% of their mean size). On those molecules ωB97M-V (7%) and CCSD(T) (5%) met our marks. The highest step of one atom's removal didn't predict the measured activation energies of eight whole etches of Si and SiO₂, and missed our mark. Three of those, all by halogens or their atoms, had a stage for which no path to a stable product was found, and the other five were off by 0.8 eV on average (about 80%). These checks, and any counts of repeated searches, are from calculations in our DFT code, another code. The quickest 26 of 28 steps that were searched afresh in both codes had the same sort of outcome, though in one a search found only a part of the path. Their r²SCAN+rVV10 barriers and other energies differed by a mean 0.018 eV (under 2%), and by at most 0.05 eV but for two reaction energies (0.13 and 0.28 eV), whose searches probably found different products. The other 2 weren't compared. RPBE has no dispersion term, so can put a state that dispersion binds, as it does a large adsorbed molecule, far too high. The methods' agreement is therefore also counted without it. A value “on a cluster” is a hybrid's on the slab, corrected to the named method on a cluster that is cut from it, and so isn't independent of that hybrid's."}, {"for": ["1, (*Si)₂SnCl₂, bond to *Si (a back bond)"], "about": "Plane-wave PAW DFT on slabs in VASP 6.6.1, with no zero-point terms. A learned potential proposed the structures, r²SCAN+rVV10 converged them, and any other method is a single point on those. Where 17 saddles from the same search were set against experiments, mostly for small molecules on silicon and metals, r²SCAN+rVV10's energy from the gas was off by 0.38 eV on average (70% of their mean size), and too low in 16. Against seven measured activation energies of eliminations from silanes, halodisilanes and germanes in the gas, r²SCAN+rVV10 with zero-point terms was off by 0.18 eV on average (8%), and missed our mark on the changes between like reactions (0.28 eV off, or about 100% of their mean size). On those molecules ωB97M-V (7%) and CCSD(T) (5%) met our marks. The highest step of one atom's removal didn't predict the measured activation energies of eight whole etches of Si and SiO₂, and missed our mark. Three of those, all by halogens or their atoms, had a stage for which no path to a stable product was found, and the other five were off by 0.8 eV on average (about 80%). These checks, and any counts of repeated searches, are from calculations in our DFT code, another code. The quickest 26 of 28 steps that were searched afresh in both codes had the same sort of outcome, though in one a search found only a part of the path. Their r²SCAN+rVV10 barriers and other energies differed by a mean 0.018 eV (under 2%), and by at most 0.05 eV but for two reaction energies (0.13 and 0.28 eV), whose searches probably found different products. The other 2 weren't compared. RPBE has no dispersion term, so can put a state that dispersion binds, as it does a large adsorbed molecule, far too high. The methods' agreement is therefore also counted without it."}]}, {"quantity": "the saddle's energy from the gas, in eV", "methods_and_checks": [{"for": ["0, (*Si)₂(*SiCl)SnCl, bond to *Si (a back bond)", "0, (*Si)₂(*SiCl)SnCl, bond to *SiCl (a dimer bond)"], "about": "Plane-wave PAW DFT on slabs in VASP 6.6.1, with no zero-point terms. A learned potential proposed the structures, r²SCAN+rVV10 converged them, and any other method is a single point on those. Where 17 saddles from the same search were set against experiments, mostly for small molecules on silicon and metals, r²SCAN+rVV10's energy from the gas was off by 0.38 eV on average (70% of their mean size), and too low in 16. Against seven measured activation energies of eliminations from silanes, halodisilanes and germanes in the gas, r²SCAN+rVV10 with zero-point terms was off by 0.18 eV on average (8%), and missed our mark on the changes between like reactions (0.28 eV off, or about 100% of their mean size). On those molecules ωB97M-V (7%) and CCSD(T) (5%) met our marks. The highest step of one atom's removal didn't predict the measured activation energies of eight whole etches of Si and SiO₂, and missed our mark. Three of those, all by halogens or their atoms, had a stage for which no path to a stable product was found, and the other five were off by 0.8 eV on average (about 80%). These checks, and any counts of repeated searches, are from calculations in our DFT code, another code. The quickest 26 of 28 steps that were searched afresh in both codes had the same sort of outcome, though in one a search found only a part of the path. Their r²SCAN+rVV10 barriers and other energies differed by a mean 0.018 eV (under 2%), and by at most 0.05 eV but for two reaction energies (0.13 and 0.28 eV), whose searches probably found different products. The other 2 weren't compared. RPBE has no dispersion term, so can put a state that dispersion binds, as it does a large adsorbed molecule, far too high. The methods' agreement is therefore also counted without it. A value “on a cluster” is a hybrid's on the slab, corrected to the named method on a cluster that is cut from it, and so isn't independent of that hybrid's."}, {"for": ["1, (*Si)₂SnCl₂, bond to *Si (a back bond)"], "about": "Plane-wave PAW DFT on slabs in VASP 6.6.1, with no zero-point terms. A learned potential proposed the structures, r²SCAN+rVV10 converged them, and any other method is a single point on those. Where 17 saddles from the same search were set against experiments, mostly for small molecules on silicon and metals, r²SCAN+rVV10's energy from the gas was off by 0.38 eV on average (70% of their mean size), and too low in 16. Against seven measured activation energies of eliminations from silanes, halodisilanes and germanes in the gas, r²SCAN+rVV10 with zero-point terms was off by 0.18 eV on average (8%), and missed our mark on the changes between like reactions (0.28 eV off, or about 100% of their mean size). On those molecules ωB97M-V (7%) and CCSD(T) (5%) met our marks. The highest step of one atom's removal didn't predict the measured activation energies of eight whole etches of Si and SiO₂, and missed our mark. Three of those, all by halogens or their atoms, had a stage for which no path to a stable product was found, and the other five were off by 0.8 eV on average (about 80%). These checks, and any counts of repeated searches, are from calculations in our DFT code, another code. The quickest 26 of 28 steps that were searched afresh in both codes had the same sort of outcome, though in one a search found only a part of the path. Their r²SCAN+rVV10 barriers and other energies differed by a mean 0.018 eV (under 2%), and by at most 0.05 eV but for two reaction energies (0.13 and 0.28 eV), whose searches probably found different products. The other 2 weren't compared. RPBE has no dispersion term, so can put a state that dispersion binds, as it does a large adsorbed molecule, far too high. The methods' agreement is therefore also counted without it."}]}, {"quantity": "the adsorption energy, in eV", "methods_and_checks": [{"for": ["0, (*Si)₂(*SiCl)SnCl, bond to *Si (a back bond)", "0, (*Si)₂(*SiCl)SnCl, bond to *SiCl (a dimer bond)"], "about": "Plane-wave PAW DFT on slabs in VASP 6.6.1, with no zero-point terms. A learned potential proposed the structures, r²SCAN+rVV10 converged them, and any other method is a single point on those. Where 17 saddles from the same search were set against experiments, mostly for small molecules on silicon and metals, r²SCAN+rVV10's energy from the gas was off by 0.38 eV on average (70% of their mean size), and too low in 16. Against seven measured activation energies of eliminations from silanes, halodisilanes and germanes in the gas, r²SCAN+rVV10 with zero-point terms was off by 0.18 eV on average (8%), and missed our mark on the changes between like reactions (0.28 eV off, or about 100% of their mean size). On those molecules ωB97M-V (7%) and CCSD(T) (5%) met our marks. The highest step of one atom's removal didn't predict the measured activation energies of eight whole etches of Si and SiO₂, and missed our mark. Three of those, all by halogens or their atoms, had a stage for which no path to a stable product was found, and the other five were off by 0.8 eV on average (about 80%). These checks, and any counts of repeated searches, are from calculations in our DFT code, another code. The quickest 26 of 28 steps that were searched afresh in both codes had the same sort of outcome, though in one a search found only a part of the path. Their r²SCAN+rVV10 barriers and other energies differed by a mean 0.018 eV (under 2%), and by at most 0.05 eV but for two reaction energies (0.13 and 0.28 eV), whose searches probably found different products. The other 2 weren't compared. RPBE has no dispersion term, so can put a state that dispersion binds, as it does a large adsorbed molecule, far too high. The methods' agreement is therefore also counted without it. A value “on a cluster” is a hybrid's on the slab, corrected to the named method on a cluster that is cut from it, and so isn't independent of that hybrid's."}, {"for": ["1, (*Si)₂SnCl₂, bond to *Si (a back bond)"], "about": "Plane-wave PAW DFT on slabs in VASP 6.6.1, with no zero-point terms. A learned potential proposed the structures, r²SCAN+rVV10 converged them, and any other method is a single point on those. Where 17 saddles from the same search were set against experiments, mostly for small molecules on silicon and metals, r²SCAN+rVV10's energy from the gas was off by 0.38 eV on average (70% of their mean size), and too low in 16. Against seven measured activation energies of eliminations from silanes, halodisilanes and germanes in the gas, r²SCAN+rVV10 with zero-point terms was off by 0.18 eV on average (8%), and missed our mark on the changes between like reactions (0.28 eV off, or about 100% of their mean size). On those molecules ωB97M-V (7%) and CCSD(T) (5%) met our marks. The highest step of one atom's removal didn't predict the measured activation energies of eight whole etches of Si and SiO₂, and missed our mark. Three of those, all by halogens or their atoms, had a stage for which no path to a stable product was found, and the other five were off by 0.8 eV on average (about 80%). These checks, and any counts of repeated searches, are from calculations in our DFT code, another code. The quickest 26 of 28 steps that were searched afresh in both codes had the same sort of outcome, though in one a search found only a part of the path. Their r²SCAN+rVV10 barriers and other energies differed by a mean 0.018 eV (under 2%), and by at most 0.05 eV but for two reaction energies (0.13 and 0.28 eV), whose searches probably found different products. The other 2 weren't compared. RPBE has no dispersion term, so can put a state that dispersion binds, as it does a large adsorbed molecule, far too high. The methods' agreement is therefore also counted without it."}], "members": [{"member": "0, (*Si)₂(*SiCl)SnCl, bond to *Si (a back bond)", "note": "Its own record lists a doubt.", "r²SCAN+rVV10": -0.2, "HSE06-D3(BJ)": -0.2, "rev-vdW-DF2": -0.19, "RPBE": 0.03, "ωB97M-V on a cluster": -0.17}, {"member": "0, (*Si)₂(*SiCl)SnCl, bond to *SiCl (a dimer bond)", "r²SCAN+rVV10": -0.2, "HSE06-D3(BJ)": -0.21, "rev-vdW-DF2": -0.19, "RPBE": 0.02, "ωB97M-V on a cluster": -0.18}, {"member": "1, (*Si)₂SnCl₂, bond to *Si (a back bond)", "note": "Its own record lists a doubt. Its layer is crowded, and the value includes that strain or its relief.", "r²SCAN+rVV10": -0.21, "HSE06-D3(BJ)": -0.22, "rev-vdW-DF2": -0.2, "RPBE": 0.02}], "agreement": {"margin": 0.03, "all methods but RPBE and ωB97M-V on a cluster": {"on_each_member's_sign": {"agree": 3, "disagree": 0}, "on_each_pair's_order": {"agree": 0, "disagree": 0, "too_close_to_tell": 3}}, "all methods": {"on_each_member's_sign": {"agree": 0, "disagree": 0, "too_close_to_tell": 3}, "on_each_pair's_order": {"agree": 0, "disagree": 0, "too_close_to_tell": 3}}, "HSE06-D3(BJ) against r²SCAN+rVV10": {"on_each_member's_sign": {"agree": 3, "disagree": 0}, "on_each_pair's_order": {"agree": 0, "disagree": 0, "too_close_to_tell": 3}, "mean_difference": -0.00667, "mean_absolute_difference_as_percent_of_the_mean_size": 3.3, "mean_absolute_difference_in_changes_between_members_as_percent_of_their_mean_size": null}, "rev-vdW-DF2 against r²SCAN+rVV10": {"on_each_member's_sign": {"agree": 3, "disagree": 0}, "on_each_pair's_order": {"agree": 0, "disagree": 0, "too_close_to_tell": 3}, "mean_difference": 0.01, "mean_absolute_difference_as_percent_of_the_mean_size": 4.9, "mean_absolute_difference_in_changes_between_members_as_percent_of_their_mean_size": null}, "RPBE against r²SCAN+rVV10": {"on_each_member's_sign": {"agree": 0, "disagree": 0, "too_close_to_tell": 3}, "on_each_pair's_order": {"agree": 0, "disagree": 0, "too_close_to_tell": 3}, "mean_difference": 0.227, "mean_absolute_difference_as_percent_of_the_mean_size": 111.5, "mean_absolute_difference_in_changes_between_members_as_percent_of_their_mean_size": null}, "ωB97M-V on a cluster against r²SCAN+rVV10": {"on_each_member's_sign": {"agree": 2, "disagree": 0}, "on_each_pair's_order": {"agree": 0, "disagree": 0, "too_close_to_tell": 1}, "mean_difference": 0.025, "mean_absolute_difference_as_percent_of_the_mean_size": 12.5, "mean_absolute_difference_in_changes_between_members_as_percent_of_their_mean_size": null}}}, {"quantity": "the reaction energy, in eV", "methods_and_checks": [{"for": ["0, (*Si)₂(*SiCl)SnCl, bond to *Si (a back bond)", "0, (*Si)₂(*SiCl)SnCl, bond to *SiCl (a dimer bond)"], "about": "Plane-wave PAW DFT on slabs in VASP 6.6.1, with no zero-point terms. A learned potential proposed the structures, r²SCAN+rVV10 converged them, and any other method is a single point on those. Where 17 saddles from the same search were set against experiments, mostly for small molecules on silicon and metals, r²SCAN+rVV10's energy from the gas was off by 0.38 eV on average (70% of their mean size), and too low in 16. Against seven measured activation energies of eliminations from silanes, halodisilanes and germanes in the gas, r²SCAN+rVV10 with zero-point terms was off by 0.18 eV on average (8%), and missed our mark on the changes between like reactions (0.28 eV off, or about 100% of their mean size). On those molecules ωB97M-V (7%) and CCSD(T) (5%) met our marks. The highest step of one atom's removal didn't predict the measured activation energies of eight whole etches of Si and SiO₂, and missed our mark. Three of those, all by halogens or their atoms, had a stage for which no path to a stable product was found, and the other five were off by 0.8 eV on average (about 80%). These checks, and any counts of repeated searches, are from calculations in our DFT code, another code. The quickest 26 of 28 steps that were searched afresh in both codes had the same sort of outcome, though in one a search found only a part of the path. Their r²SCAN+rVV10 barriers and other energies differed by a mean 0.018 eV (under 2%), and by at most 0.05 eV but for two reaction energies (0.13 and 0.28 eV), whose searches probably found different products. The other 2 weren't compared. RPBE has no dispersion term, so can put a state that dispersion binds, as it does a large adsorbed molecule, far too high. The methods' agreement is therefore also counted without it. A value “on a cluster” is a hybrid's on the slab, corrected to the named method on a cluster that is cut from it, and so isn't independent of that hybrid's."}, {"for": ["1, (*Si)₂SnCl₂, bond to *Si (a back bond)"], "about": "Plane-wave PAW DFT on slabs in VASP 6.6.1, with no zero-point terms. A learned potential proposed the structures, r²SCAN+rVV10 converged them, and any other method is a single point on those. Where 17 saddles from the same search were set against experiments, mostly for small molecules on silicon and metals, r²SCAN+rVV10's energy from the gas was off by 0.38 eV on average (70% of their mean size), and too low in 16. Against seven measured activation energies of eliminations from silanes, halodisilanes and germanes in the gas, r²SCAN+rVV10 with zero-point terms was off by 0.18 eV on average (8%), and missed our mark on the changes between like reactions (0.28 eV off, or about 100% of their mean size). On those molecules ωB97M-V (7%) and CCSD(T) (5%) met our marks. The highest step of one atom's removal didn't predict the measured activation energies of eight whole etches of Si and SiO₂, and missed our mark. Three of those, all by halogens or their atoms, had a stage for which no path to a stable product was found, and the other five were off by 0.8 eV on average (about 80%). These checks, and any counts of repeated searches, are from calculations in our DFT code, another code. The quickest 26 of 28 steps that were searched afresh in both codes had the same sort of outcome, though in one a search found only a part of the path. Their r²SCAN+rVV10 barriers and other energies differed by a mean 0.018 eV (under 2%), and by at most 0.05 eV but for two reaction energies (0.13 and 0.28 eV), whose searches probably found different products. The other 2 weren't compared. RPBE has no dispersion term, so can put a state that dispersion binds, as it does a large adsorbed molecule, far too high. The methods' agreement is therefore also counted without it."}], "members": [{"member": "0, (*Si)₂(*SiCl)SnCl, bond to *Si (a back bond)", "note": "Its own record lists a doubt.", "r²SCAN+rVV10": 0.16, "HSE06-D3(BJ)": 0.31, "rev-vdW-DF2": 0.18, "RPBE": 0.94, "ωB97M-V on a cluster": 0.26}, {"member": "0, (*Si)₂(*SiCl)SnCl, bond to *SiCl (a dimer bond)", "r²SCAN+rVV10": 0.1, "HSE06-D3(BJ)": 0.2, "rev-vdW-DF2": 0.13, "RPBE": 1.02, "ωB97M-V on a cluster": 0.15}, {"member": "1, (*Si)₂SnCl₂, bond to *Si (a back bond)", "note": "Its own record lists a doubt. Its layer is crowded, and the value includes that strain or its relief.", "r²SCAN+rVV10": -0.42, "HSE06-D3(BJ)": -0.22, "rev-vdW-DF2": -0.33, "RPBE": 0.1}], "agreement": {"margin": 0.03, "all methods but RPBE and ωB97M-V on a cluster": {"on_each_member's_sign": {"agree": 3, "disagree": 0}, "on_each_pair's_order": {"agree": 3, "disagree": 0}}, "all methods": {"on_each_member's_sign": {"agree": 2, "disagree": 1}, "on_each_pair's_order": {"agree": 2, "disagree": 1}}, "HSE06-D3(BJ) against r²SCAN+rVV10": {"on_each_member's_sign": {"agree": 3, "disagree": 0}, "on_each_pair's_order": {"agree": 3, "disagree": 0}, "mean_difference": 0.15, "mean_absolute_difference_as_percent_of_the_mean_size": 66.2, "mean_absolute_difference_in_changes_between_members_as_percent_of_their_mean_size": 17.2}, "rev-vdW-DF2 against r²SCAN+rVV10": {"on_each_member's_sign": {"agree": 3, "disagree": 0}, "on_each_pair's_order": {"agree": 3, "disagree": 0}, "mean_difference": 0.0467, "mean_absolute_difference_as_percent_of_the_mean_size": 20.6, "mean_absolute_difference_in_changes_between_members_as_percent_of_their_mean_size": 12.1}, "RPBE against r²SCAN+rVV10": {"on_each_member's_sign": {"agree": 2, "disagree": 1}, "on_each_pair's_order": {"agree": 2, "disagree": 1}, "mean_difference": 0.74, "mean_absolute_difference_as_percent_of_the_mean_size": 326.5, "mean_absolute_difference_in_changes_between_members_as_percent_of_their_mean_size": 69.0}, "ωB97M-V on a cluster against r²SCAN+rVV10": {"on_each_member's_sign": {"agree": 2, "disagree": 0}, "on_each_pair's_order": {"agree": 1, "disagree": 0}, "mean_difference": 0.075, "mean_absolute_difference_as_percent_of_the_mean_size": 57.7, "mean_absolute_difference_in_changes_between_members_as_percent_of_their_mean_size": 83.3}}}]}